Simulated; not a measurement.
{"material": "amorphous BeO on 4H-SiC", "family": "amorphous insulators on GaN and silicon carbide", "design": {"channel": "4H-SiC", "host": "Be", "guest": "Be", "share": 0.4, "nitrogen": 0}, "what": "one periodic stack of amorphous BeO and 4H-SiC(0001), with two interfaces", "formula": "Be71C120H24O83Si120", "method": "Quenched from the melt with the learned potential PET-MAD, and partly relaxed in r²SCAN with the channel's inner planes held. The barriers use this stack's line-up, HSE06 edges for the channel, and dielectric-dependent PBE0 edges for the vibrating glass. The channel is two mirrored halves, whose backs are capped with hydrogen and face each other across a gap.", "check_against_measurements": {"summary": "Barriers for holes were compared with 18 photoemission values from three groups, mostly of simple oxides on GaN. A change of insulator within one group's values was 0.63 eV off, against 1.03 eV for predicting no change, but among the metal oxides alone it was hardly better than predicting no change. Barriers for electrons failed the same check (1.6 eV off, no better than no change), and oxynitrides, the interface's own dipole and the other properties are unchecked.", "properties": {"barrier for holes": {"bar": "missed, with an error in a change of 0.63 eV, where 0.5 was allowed and predicting no change gives 1.03", "least_change_taken_as_resolved": "0.65 eV"}}, "failed": {"barrier for electrons": "an error in a change of 1.63 eV, against a bar of 0.50 and 1.60 for predicting no change"}}, "known_limit": "Against 12 measured cases on GaN and SiC, ten of this method's conduction edges were within about 0.8 eV, as often high as low. MgO's was about 3 eV too low, and that of an oxide of Al and Ti 1.5 eV too high. So a change in the barrier for electrons between insulators was no better than predicting none.", "caveats": ["By our own rule, a cell is partly crystallised if its cations' strongest Bragg peak is over half a perfect crystal's. Glassy ones have 0.15 to 0.4 of it, and some lie between.", "The hybrid's gaps of these glasses can miss those of real films by about 2 eV either way. Silica's is 9.9 eV against a measured 8.9 (Afanas'ev and Stesmans, 2000), and MgO's barriers on GaN are 2.3 eV for holes and 0.1 for electrons, against a measured 1.2 and 2.8 (Supardan and colleagues, 2019)."], "quench_ps": 14.7, "partly_crystallised": false, "strongest_bragg_peak_of_the_cations": 0.169, "barriers_ev": {"electrons": 2.468, "holes": 2.729}, "r2scan_gap_at_one_k_point_ev": 2.599, "largest_force_left_ev_angstrom": 0.097, "structure_from_learned_potential": {"lattice_angstrom": [[9.228, 5.328, 0.0], [-9.228, 5.328, 0.0], [0.0, 0.0, 43.386]], "sites_fractional": [["Si", 0.998, 0.4963, 0.6297], ["Si", 0.1615, 0.829, 0.6311], ["Si", 0.9963, 0.9894, 0.6324], ["Si", 0.1678, 0.3382, 0.6303], ["Si", 0.3335, 0.6769, 0.6326], ["Si", 0.3313, 0.1745, 0.6337], ["Si", 0.5004, 0.5041, 0.6339], ["Si", 0.661, 0.8294, 0.631], ["Si", 0.5078, 0.005, 0.6312], ["Si", 0.6681, 0.3294, 0.6323], ["Si", 0.8328, 0.6583, 0.6303], ["Si", 0.8409, 0.1685, 0.6313], ["C", 0.1653, 0.6659, 0.6168], ["C", 0.3335, 0.003, 0.6202], ["C", 0.1625, 0.1649, 0.6183], ["C", 0.3364, 0.5069, 0.6182], ["C", 0.4993, 0.8358, 0.6161], ["C", 0.5009, 0.3357, 0.619], ["C", 0.6674, 0.6651, 0.6179], ["C", 0.832, 0.9961, 0.6183], ["C", 0.6716, 0.168, 0.6167], ["C", 0.8308, 0.4942, 0.6159], ["C", 0.9978, 0.8282, 0.616], ["C", 0.0025, 0.3339, 0.6153], ["Si", 0.1667, 0.6664, 0.5734], ["Si", 0.3333, 0.0011, 0.5745], ["Si", 0.1657, 0.166, 0.574], ["Si", 0.3343, 0.5019, 0.5741], ["Si", 0.4997, 0.8336, 0.5732], ["Si", 0.5001, 0.334, 0.5745], ["Si", 0.6664, 0.666, 0.5738], ["Si", 0.8331, 0.9993, 0.574], ["Si", 0.6678, 0.1671, 0.5734], ["Si", 0.8325, 0.4986, 0.573], ["Si", 0.9995, 0.8324, 0.5731], ["Si", 0.0003, 0.3334, 0.5727], ["C", 0.1667, 0.5, 0.5592], ["C", 0.3333, 0.8333, 0.5592], ["C", 0.1667, 1.0, 0.5592], ["C", 0.3333, 0.3333, 0.5592], ["C", 0.5, 0.6667, 0.5592], ["C", 0.5, 0.1667, 0.5592], ["C", 0.6667, 0.5, 0.5592], ["C", 0.8333, 0.8333, 0.5592], ["C", 0.6667, 1.0, 0.5592], ["C", 0.8333, 0.3333, 0.5592], ["C", 0.0, 0.6667, 0.5592], ["C", 0.0, 0.1667, 0.5592], ["Si", 0.1667, 0.5, 0.5156], ["Si", 0.3333, 0.8333, 0.5156], ["Si", 0.1667, 1.0, 0.5156], ["Si", 0.3333, 0.3333, 0.5156], ["Si", 0.5, 0.6667, 0.5156], ["Si", 0.5, 0.1667, 0.5156], ["Si", 0.6667, 0.5, 0.5156], ["Si", 0.8333, 0.8333, 0.5156], ["Si", 0.6667, 1.0, 0.5156], ["Si", 0.8333, 0.3333, 0.5156], ["Si", 0.0, 0.6667, 0.5156], ["Si", 0.0, 0.1667, 0.5156], ["C", 0.1667, 0.6667, 0.501], ["C", 0.3333, 0.0, 0.501], ["C", 0.1667, 0.1667, 0.501], ["C", 0.3333, 0.5, 0.501], ["C", 0.5, 0.8333, 0.501], ["C", 0.5, 0.3333, 0.501], ["C", 0.6667, 0.6667, 0.501], ["C", 0.8333, 0.0, 0.501], ["C", 0.6667, 0.1667, 0.501], ["C", 0.8333, 0.5, 0.501], ["C", 0.0, 0.8333, 0.501], ["C", 0.0, 0.3333, 0.501], ["Si", 0.1667, 0.6667, 0.4575], ["Si", 0.3333, 0.0, 0.4575], ["Si", 0.1667, 0.1667, 0.4575], ["Si", 0.3333, 0.5, 0.4575], ["Si", 0.5, 0.8333, 0.4575], ["Si", 0.5, 0.3333, 0.4575], ["Si", 0.6667, 0.6667, 0.4575], ["Si", 0.8333, 0.0, 0.4575], ["Si", 0.6667, 0.1667, 0.4575], ["Si", 0.8333, 0.5, 0.4575], ["Si", 0.0, 0.8333, 0.4575], ["Si", 0.0, 0.3333, 0.4575], ["C", 1.0, 0.5, 0.4432], ["C", 0.1667, 0.8333, 0.4432], ["C", 0.0, 0.0, 0.4432], ["C", 0.1667, 0.3333, 0.4432], ["C", 0.3333, 0.6667, 0.4432], ["C", 0.3333, 0.1667, 0.4432], ["C", 0.5, 0.5, 0.4432], ["C", 0.6667, 0.8333, 0.4432], ["C", 0.5, 1.0, 0.4432], ["C", 0.6667, 0.3333, 0.4432], ["C", 0.8333, 0.6667, 0.4432], ["C", 0.8333, 0.1667, 0.4432], ["Si", 1.0, 0.5, 0.3995], ["Si", 0.1667, 0.8333, 0.3995], ["Si", 0.0, 0.0, 0.3995], ["Si", 0.1667, 0.3333, 0.3995], ["Si", 0.3333, 0.6667, 0.3995], ["Si", 0.3333, 0.1667, 0.3995], ["Si", 0.5, 0.5, 0.3995], ["Si", 0.6667, 0.8333, 0.3995], ["Si", 0.5, 1.0, 0.3995], ["Si", 0.6667, 0.3333, 0.3995], ["Si", 0.8333, 0.6667, 0.3995], ["Si", 0.8333, 0.1667, 0.3995], ["C", 0.1667, 0.6667, 0.385], ["C", 0.3333, 0.0, 0.385], ["C", 0.1667, 0.1667, 0.385], ["C", 0.3333, 0.5, 0.385], ["C", 0.5, 0.8333, 0.385], ["C", 0.5, 0.3333, 0.385], ["C", 0.6667, 0.6667, 0.385], ["C", 0.8333, 0.0, 0.385], ["C", 0.6667, 0.1667, 0.385], ["C", 0.8333, 0.5, 0.385], ["C", 0.0, 0.8333, 0.385], ["C", 0.0, 0.3333, 0.385], ["H", 0.1667, 0.6667, 0.3603], ["H", 0.3333, 0.0, 0.3603], ["H", 0.1667, 0.1667, 0.3603], ["H", 0.3333, 0.5, 0.3603], ["H", 0.5, 0.8333, 0.3603], ["H", 0.5, 0.3333, 0.3603], ["H", 0.6667, 0.6667, 0.3603], ["H", 0.8333, 0.0, 0.3603], ["H", 0.6667, 0.1667, 0.3603], ["H", 0.8333, 0.5, 0.3603], ["H", 0.0, 0.8333, 0.3603], ["H", 0.0, 0.3333, 0.3603], ["Si", 0.0113, 0.5065, 0.9999], ["Si", 0.1665, 0.8351, 0.9989], ["Si", 0.9986, 0.001, 0.9991], ["Si", 0.1642, 0.3329, 0.0008], ["Si", 0.3405, 0.6751, 0.0014], ["Si", 0.3363, 0.1698, 0.9982], ["Si", 0.4967, 0.5057, 0.0003], ["Si", 0.6747, 0.8501, 0.9991], ["Si", 0.5038, 0.0106, 0.9996], ["Si", 0.6662, 0.3396, 0.0008], ["Si", 0.8297, 0.6679, 0.0001], ["Si", 0.8369, 0.1764, 0.0003], ["C", 0.1721, 0.6728, 0.0147], ["C", 0.3344, 0.0036, 0.0136], ["C", 0.1689, 0.1672, 0.0132], ["C", 0.3316, 0.5026, 0.0147], ["C", 0.5057, 0.8433, 0.0139], ["C", 0.4988, 0.3387, 0.0147], ["C", 0.6657, 0.6747, 0.0138], ["C", 0.8382, 0.0093, 0.015], ["C", 0.6688, 0.1739, 0.0147], ["C", 0.8386, 0.5041, 0.0133], ["C", 0.9987, 0.8342, 0.0138], ["C", 0.0024, 0.3384, 0.0157], ["Si", 0.1673, 0.6675, 0.0581], ["Si", 0.3335, 0.0007, 0.0575], ["Si", 0.1672, 0.1664, 0.0575], ["Si", 0.3329, 0.5, 0.0582], ["Si", 0.5013, 0.8354, 0.0579], ["Si", 0.4992, 0.3339, 0.058], ["Si", 0.6666, 0.6686, 0.0577], ["Si", 0.8342, 0.0014, 0.0581], ["Si", 0.667, 0.1679, 0.0581], ["Si", 0.8346, 0.5005, 0.0577], ["Si", 0.9996, 0.8333, 0.0576], ["Si", 0.0002, 0.334, 0.0585], ["C", 0.1667, 0.5, 0.0724], ["C", 0.3333, 0.8333, 0.0724], ["C", 0.1667, 1.0, 0.0724], ["C", 0.3333, 0.3333, 0.0724], ["C", 0.5, 0.6667, 0.0724], ["C", 0.5, 0.1667, 0.0724], ["C", 0.6667, 0.5, 0.0724], ["C", 0.8333, 0.8333, 0.0724], ["C", 0.6667, 1.0, 0.0724], ["C", 0.8333, 0.3333, 0.0724], ["C", 0.0, 0.6667, 0.0724], ["C", 0.0, 0.1667, 0.0724], ["Si", 0.1667, 0.5, 0.1161], ["Si", 0.3333, 0.8333, 0.1161], ["Si", 0.1667, 1.0, 0.1161], ["Si", 0.3333, 0.3333, 0.1161], ["Si", 0.5, 0.6667, 0.1161], ["Si", 0.5, 0.1667, 0.1161], ["Si", 0.6667, 0.5, 0.1161], ["Si", 0.8333, 0.8333, 0.1161], ["Si", 0.6667, 1.0, 0.1161], ["Si", 0.8333, 0.3333, 0.1161], ["Si", 0.0, 0.6667, 0.1161], ["Si", 0.0, 0.1667, 0.1161], ["C", 0.1667, 0.6667, 0.1306], ["C", 0.3333, 0.0, 0.1306], ["C", 0.1667, 0.1667, 0.1306], ["C", 0.3333, 0.5, 0.1306], ["C", 0.5, 0.8333, 0.1306], ["C", 0.5, 0.3333, 0.1306], ["C", 0.6667, 0.6667, 0.1306], ["C", 0.8333, 0.0, 0.1306], ["C", 0.6667, 0.1667, 0.1306], ["C", 0.8333, 0.5, 0.1306], ["C", 0.0, 0.8333, 0.1306], ["C", 0.0, 0.3333, 0.1306], ["Si", 0.1667, 0.6667, 0.1741], ["Si", 0.3333, 0.0, 0.1741], ["Si", 0.1667, 0.1667, 0.1741], ["Si", 0.3333, 0.5, 0.1741], ["Si", 0.5, 0.8333, 0.1741], ["Si", 0.5, 0.3333, 0.1741], ["Si", 0.6667, 0.6667, 0.1741], ["Si", 0.8333, 0.0, 0.1741], ["Si", 0.6667, 0.1667, 0.1741], ["Si", 0.8333, 0.5, 0.1741], ["Si", 0.0, 0.8333, 0.1741], ["Si", 0.0, 0.3333, 0.1741], ["C", 1.0, 0.5, 0.1885], ["C", 0.1667, 0.8333, 0.1885], ["C", 0.0, 0.0, 0.1885], ["C", 0.1667, 0.3333, 0.1885], ["C", 0.3333, 0.6667, 0.1885], ["C", 0.3333, 0.1667, 0.1885], ["C", 0.5, 0.5, 0.1885], ["C", 0.6667, 0.8333, 0.1885], ["C", 0.5, 1.0, 0.1885], ["C", 0.6667, 0.3333, 0.1885], ["C", 0.8333, 0.6667, 0.1885], ["C", 0.8333, 0.1667, 0.1885], ["Si", 1.0, 0.5, 0.2321], ["Si", 0.1667, 0.8333, 0.2321], ["Si", 0.0, 0.0, 0.2321], ["Si", 0.1667, 0.3333, 0.2321], ["Si", 0.3333, 0.6667, 0.2321], ["Si", 0.3333, 0.1667, 0.2321], ["Si", 0.5, 0.5, 0.2321], ["Si", 0.6667, 0.8333, 0.2321], ["Si", 0.5, 1.0, 0.2321], ["Si", 0.6667, 0.3333, 0.2321], ["Si", 0.8333, 0.6667, 0.2321], ["Si", 0.8333, 0.1667, 0.2321], ["C", 0.1667, 0.6667, 0.2467], ["C", 0.3333, 0.0, 0.2467], ["C", 0.1667, 0.1667, 0.2467], ["C", 0.3333, 0.5, 0.2467], ["C", 0.5, 0.8333, 0.2467], ["C", 0.5, 0.3333, 0.2467], ["C", 0.6667, 0.6667, 0.2467], ["C", 0.8333, 0.0, 0.2467], ["C", 0.6667, 0.1667, 0.2467], ["C", 0.8333, 0.5, 0.2467], ["C", 0.0, 0.8333, 0.2467], ["C", 0.0, 0.3333, 0.2467], ["H", 0.1667, 0.6667, 0.2713], ["H", 0.3333, 0.0, 0.2713], ["H", 0.1667, 0.1667, 0.2713], ["H", 0.3333, 0.5, 0.2713], ["H", 0.5, 0.8333, 0.2713], ["H", 0.5, 0.3333, 0.2713], ["H", 0.6667, 0.6667, 0.2713], ["H", 0.8333, 0.0, 0.2713], ["H", 0.6667, 0.1667, 0.2713], ["H", 0.8333, 0.5, 0.2713], ["H", 0.0, 0.8333, 0.2713], ["H", 0.0, 0.3333, 0.2713], ["O", 0.1274, 0.6149, 0.8897], ["O", 0.0203, 0.6068, 0.7666], ["Be", 0.375, 0.3174, 0.7898], ["O", 0.167, 0.0434, 0.7181], ["Be", 0.1479, 0.1467, 0.8265], ["O", 0.2372, 0.2495, 0.9126], ["Be", 0.3141, 0.932, 0.842], ["Be", 0.0223, 0.46, 0.767], ["O", 0.6757, 0.2093, 0.8168], ["O", 0.8895, 0.8671, 0.8546], ["O", 0.5506, 0.9159, 0.8092], ["Be", 0.6197, 0.9825, 0.9446], ["O", 0.681, 0.7499, 0.8071], ["O", 0.9866, 0.4787, 0.6674], ["O", 0.8473, 0.1946, 0.9627], ["O", 0.5208, 0.8746, 0.7187], ["O", 0.6739, 0.5207, 0.9153], ["Be", 0.8251, 0.6388, 0.9297], ["Be", 0.2323, 0.7622, 0.6889], ["Be", 0.9779, 0.5798, 0.901], ["Be", 0.5005, 0.832, 0.8413], ["O", 0.1268, 0.0099, 0.8118], ["Be", 0.0209, 0.353, 0.6809], ["O", 0.2382, 0.2964, 0.8091], ["O", 0.8506, 0.1841, 0.872], ["Be", 0.4124, 0.94, 0.7275], ["O", 0.9951, 0.3197, 0.7157], ["O", 0.8483, 0.468, 0.7183], ["Be", 0.2069, 0.5764, 0.9469], ["Be", 0.5199, 0.19, 0.9462], ["Be", 0.6043, 0.163, 0.6928], ["O", 0.5372, 0.0122, 0.6686], ["Be", 0.5508, 0.0668, 0.8131], ["O", 0.0279, 0.3405, 0.9146], ["Be", 0.1009, 0.2928, 0.7896], ["O", 0.3351, 0.1793, 0.7683], ["O", 0.3724, 0.3739, 0.859], ["O", 0.3527, 0.6739, 0.9635], ["O", 0.7205, 0.1587, 0.7172], ["O", 0.9039, 0.0378, 0.7162], ["O", 0.7933, 0.4646, 0.8084], ["Be", 0.2688, 0.6731, 0.8178], ["Be", 0.7736, 0.0487, 0.8931], ["Be", 0.0971, 0.8384, 0.9323], ["Be", 0.0187, 0.0178, 0.7015], ["O", 0.7151, 0.955, 0.7604], ["O", 0.1399, 0.3219, 0.9636], ["Be", 0.1824, 0.342, 0.9283], ["Be", 0.5846, 0.8242, 0.8961], ["O", 0.1661, 0.4507, 0.7667], ["Be", 0.2632, 0.031, 0.7897], ["O", 0.0633, 0.1776, 0.7615], ["O", 0.0006, 0.289, 0.8179], ["Be", 0.2262, 0.9613, 0.8827], ["Be", 0.4327, 0.6004, 0.9386], ["O", 0.3394, 0.7245, 0.6701], ["O", 0.4945, 0.5082, 0.9619], ["O", 0.6398, 0.344, 0.9634], ["Be", 0.3189, 0.1212, 0.7006], ["Be", 0.1735, 0.7485, 0.7626], ["O", 0.8467, 0.4247, 0.8962], ["Be", 0.6144, 0.6069, 0.8958], ["Be", 0.0099, 0.8493, 0.8378], ["O", 0.6242, 0.9751, 0.9098], ["Be", 0.5213, 0.6108, 0.7954], ["O", 0.4922, 0.0167, 0.7591], ["O", 0.1613, 0.8916, 0.7673], ["O", 0.3771, 0.0015, 0.8091], ["Be", 0.2966, 0.4327, 0.836], ["Be", 0.9769, 0.7792, 0.6833], ["O", 0.3235, 0.2074, 0.6712], ["O", 0.5547, 0.23, 0.9118], ["O", 0.6211, 0.3098, 0.7646], ["O", 0.0848, 0.1436, 0.8599], ["O", 0.2563, 0.3175, 0.7222], ["Be", 0.1629, 0.7012, 0.8589], ["O", 0.0452, 0.5009, 0.962], ["Be", 0.9525, 0.5994, 0.8043], ["Be", 0.246, 0.13, 0.9305], ["Be", 0.4875, 0.1744, 0.7526], ["O", 0.8798, 0.1898, 0.6678], ["Be", 0.206, 0.1784, 0.7445], ["Be", 0.296, 0.3448, 0.688], ["Be", 0.8148, 0.7494, 0.7379], ["Be", 0.5006, 0.19, 0.8793], ["Be", 0.6363, 0.0224, 0.7409], ["Be", 0.0315, 0.8875, 0.7863], ["O", 0.8726, 0.9917, 0.907], ["O", 0.9921, 0.9458, 0.6692], ["Be", 0.6069, 0.6692, 0.6886], ["O", 0.374, 0.0529, 0.8675], ["Be", 0.8965, 0.312, 0.8946], ["O", 0.6182, 0.8375, 0.8612], ["O", 0.6056, 0.3404, 0.8609], ["Be", 0.8342, 0.474, 0.6837], ["Be", 0.7473, 0.3124, 0.7863], ["O", 0.9014, 0.8791, 0.7662], ["Be", 0.8086, 0.7355, 0.789], ["O", 0.9841, 0.9882, 0.9619], ["O", 0.4512, 0.115, 0.713], ["O", 0.3512, 0.1657, 0.9599], ["O", 0.6366, 0.6041, 0.8612], ["O", 0.1373, 0.8061, 0.669], ["O", 0.6832, 0.3227, 0.6702], ["O", 0.5253, 0.0383, 0.9616], ["O", 0.6254, 0.8068, 0.6682], ["Be", 0.8565, 0.968, 0.9424], ["Be", 0.9555, 0.9912, 0.8776], ["O", 0.7889, 0.6375, 0.9633], ["Be", 0.846, 0.3252, 0.7309], ["O", 0.1575, 0.8205, 0.9622], ["O", 0.3546, 0.5795, 0.8147], ["Be", 0.9889, 0.2244, 0.8516], ["Be", 0.9914, 0.3287, 0.9504], ["O", 0.5508, 0.6862, 0.9135], ["Be", 0.1616, 0.4887, 0.8936], ["O", 0.8745, 0.326, 0.7662], ["Be", 0.0719, 0.4384, 0.8335], ["Be", 0.8951, 0.5933, 0.7417], ["Be", 0.7129, 0.7647, 0.847], ["O", 0.1789, 0.9812, 0.9137], ["O", 0.6936, 0.8953, 0.9613], ["O", 0.8437, 0.6384, 0.668], ["Be", 0.323, 0.6012, 0.7758], ["O", 0.16, 0.4184, 0.8604], ["Be", 0.8961, 0.0196, 0.753], ["O", 0.7718, 0.6127, 0.7616], ["Be", 0.1195, 0.3245, 0.7377], ["O", 0.2432, 0.8171, 0.7228], ["O", 0.3361, 0.7876, 0.8461], ["O", 0.0908, 0.5901, 0.8268], ["O", 0.273, 0.5159, 0.9216], ["O", 0.5181, 0.4592, 0.7939], ["Be", 0.6822, 0.3834, 0.8986], ["Be", 0.2347, 0.2711, 0.8779], ["O", 0.6755, 0.7264, 0.7197], ["O", 0.9691, 0.7071, 0.9153], ["O", 0.1711, 0.3556, 0.6682], ["Be", 0.4173, 0.9004, 0.7862], ["Be", 0.5184, 0.8604, 0.683], ["Be", 0.1288, 0.8845, 0.7313], ["Be", 0.6506, 0.8694, 0.791], ["Be", 0.7021, 0.3468, 0.8328], ["Be", 0.5873, 0.784, 0.739], ["O", 0.965, 0.7657, 0.7198], ["O", 0.9461, 0.7457, 0.8085], ["O", 0.1409, 0.8426, 0.8564], ["O", 0.4863, 0.6759, 0.7651], ["Be", 0.6557, 0.4609, 0.7776], ["O", 0.4946, 0.5156, 0.6721], ["Be", 0.6272, 0.4846, 0.951], ["Be", 0.863, 0.1504, 0.7044], ["Be", 0.5368, 0.4426, 0.8551], ["O", 0.2915, 0.7382, 0.7825]]}, "structure_after_r2scan": {"lattice_angstrom": [[9.228, 5.328, 0.0], [-9.228, 5.328, 0.0], [0.0, 0.0, 43.386]], "sites_fractional": [["Si", 0.9962, 0.4936, 0.63], ["Si", 0.1599, 0.8261, 0.6311], ["Si", 0.9948, 0.9867, 0.6323], ["Si", 0.1658, 0.3347, 0.6305], ["Si", 0.3317, 0.6728, 0.6324], ["Si", 0.3293, 0.1706, 0.6336], ["Si", 0.4996, 0.5012, 0.6337], ["Si", 0.6603, 0.8271, 0.6308], ["Si", 0.5055, 0.0012, 0.6313], ["Si", 0.6655, 0.3259, 0.6323], ["Si", 0.8306, 0.6557, 0.6303], ["Si", 0.8386, 0.1653, 0.6314], ["C", 0.1637, 0.663, 0.6169], ["C", 0.3319, 0.0001, 0.6203], ["C", 0.1613, 0.1623, 0.6182], ["C", 0.3345, 0.5034, 0.6183], ["C", 0.4979, 0.8329, 0.6161], ["C", 0.4989, 0.3323, 0.619], ["C", 0.6663, 0.6633, 0.6175], ["C", 0.831, 0.994, 0.6183], ["C", 0.6694, 0.1647, 0.6167], ["C", 0.8293, 0.4917, 0.6161], ["C", 0.9965, 0.8258, 0.616], ["C", 0.0007, 0.3314, 0.6155], ["Si", 0.1662, 0.6657, 0.5735], ["Si", 0.3331, 0.0004, 0.5746], ["Si", 0.1653, 0.1655, 0.5741], ["Si", 0.3339, 0.5014, 0.5741], ["Si", 0.4995, 0.8332, 0.5733], ["Si", 0.4999, 0.3334, 0.5745], ["Si", 0.6664, 0.6657, 0.5738], ["Si", 0.8329, 0.9989, 0.574], ["Si", 0.6675, 0.1666, 0.5736], ["Si", 0.8322, 0.4981, 0.5732], ["Si", 0.9992, 0.8319, 0.5732], ["Si", 0.0001, 0.3331, 0.5729], ["C", 0.1667, 0.5, 0.5592], ["C", 0.3333, 0.8333, 0.5592], ["C", 0.1667, 1.0, 0.5592], ["C", 0.3333, 0.3333, 0.5592], ["C", 0.5, 0.6667, 0.5592], ["C", 0.5, 0.1667, 0.5592], ["C", 0.6667, 0.5, 0.5592], ["C", 0.8333, 0.8333, 0.5592], ["C", 0.6667, 1.0, 0.5592], ["C", 0.8333, 0.3333, 0.5592], ["C", 0.0, 0.6667, 0.5592], ["C", 0.0, 0.1667, 0.5592], ["Si", 0.1667, 0.5, 0.5156], ["Si", 0.3333, 0.8333, 0.5156], ["Si", 0.1667, 1.0, 0.5156], ["Si", 0.3333, 0.3333, 0.5156], ["Si", 0.5, 0.6667, 0.5156], ["Si", 0.5, 0.1667, 0.5156], ["Si", 0.6667, 0.5, 0.5156], ["Si", 0.8333, 0.8333, 0.5156], ["Si", 0.6667, 1.0, 0.5156], ["Si", 0.8333, 0.3333, 0.5156], ["Si", 0.0, 0.6667, 0.5156], ["Si", 0.0, 0.1667, 0.5156], ["C", 0.1667, 0.6667, 0.501], ["C", 0.3333, 0.0, 0.501], ["C", 0.1667, 0.1667, 0.501], ["C", 0.3333, 0.5, 0.501], ["C", 0.5, 0.8333, 0.501], ["C", 0.5, 0.3333, 0.501], ["C", 0.6667, 0.6667, 0.501], ["C", 0.8333, 0.0, 0.501], ["C", 0.6667, 0.1667, 0.501], ["C", 0.8333, 0.5, 0.501], ["C", 0.0, 0.8333, 0.501], ["C", 0.0, 0.3333, 0.501], ["Si", 0.1667, 0.6667, 0.4575], ["Si", 0.3333, 0.0, 0.4575], ["Si", 0.1667, 0.1667, 0.4575], ["Si", 0.3333, 0.5, 0.4575], ["Si", 0.5, 0.8333, 0.4575], ["Si", 0.5, 0.3333, 0.4575], ["Si", 0.6667, 0.6667, 0.4575], ["Si", 0.8333, 0.0, 0.4575], ["Si", 0.6667, 0.1667, 0.4575], ["Si", 0.8333, 0.5, 0.4575], ["Si", 0.0, 0.8333, 0.4575], ["Si", 0.0, 0.3333, 0.4575], ["C", 1.0, 0.5, 0.4432], ["C", 0.1667, 0.8333, 0.4432], ["C", 0.0, 0.0, 0.4432], ["C", 0.1667, 0.3333, 0.4432], ["C", 0.3333, 0.6667, 0.4432], ["C", 0.3333, 0.1667, 0.4432], ["C", 0.5, 0.5, 0.4432], ["C", 0.6667, 0.8333, 0.4432], ["C", 0.5, 1.0, 0.4432], ["C", 0.6667, 0.3333, 0.4432], ["C", 0.8333, 0.6667, 0.4432], ["C", 0.8333, 0.1667, 0.4432], ["Si", 1.0, 0.5, 0.3995], ["Si", 0.1667, 0.8333, 0.3995], ["Si", 0.0, 0.0, 0.3995], ["Si", 0.1667, 0.3333, 0.3995], ["Si", 0.3333, 0.6667, 0.3995], ["Si", 0.3333, 0.1667, 0.3995], ["Si", 0.5, 0.5, 0.3995], ["Si", 0.6667, 0.8333, 0.3995], ["Si", 0.5, 1.0, 0.3995], ["Si", 0.6667, 0.3333, 0.3995], ["Si", 0.8333, 0.6667, 0.3995], ["Si", 0.8333, 0.1667, 0.3995], ["C", 0.1667, 0.6667, 0.385], ["C", 0.3333, 0.0, 0.385], ["C", 0.1667, 0.1667, 0.385], ["C", 0.3333, 0.5, 0.385], ["C", 0.5, 0.8333, 0.385], ["C", 0.5, 0.3333, 0.385], ["C", 0.6667, 0.6667, 0.385], ["C", 0.8333, 0.0, 0.385], ["C", 0.6667, 0.1667, 0.385], ["C", 0.8333, 0.5, 0.385], ["C", 0.0, 0.8333, 0.385], ["C", 0.0, 0.3333, 0.385], ["H", 0.1667, 0.6667, 0.3603], ["H", 0.3333, 0.0, 0.3603], ["H", 0.1667, 0.1667, 0.3603], ["H", 0.3333, 0.5, 0.3603], ["H", 0.5, 0.8333, 0.3603], ["H", 0.5, 0.3333, 0.3603], ["H", 0.6667, 0.6667, 0.3603], ["H", 0.8333, 0.0, 0.3603], ["H", 0.6667, 0.1667, 0.3603], ["H", 0.8333, 0.5, 0.3603], ["H", 0.0, 0.8333, 0.3603], ["H", 0.0, 0.3333, 0.3603], ["Si", 0.0102, 0.5037, 0.9999], ["Si", 0.1649, 0.8318, 0.9991], ["Si", 0.9978, 0.9983, 0.9992], ["Si", 0.1635, 0.3302, 0.0011], ["Si", 0.3392, 0.6718, 0.0013], ["Si", 0.3347, 0.1661, 0.9985], ["Si", 0.4956, 0.5024, 0.0005], ["Si", 0.6735, 0.8463, 0.9994], ["Si", 0.5023, 0.0066, 0.9999], ["Si", 0.6648, 0.336, 0.0009], ["Si", 0.8286, 0.6647, 0.0001], ["Si", 0.8358, 0.1734, 0.0003], ["C", 0.1713, 0.6704, 0.0147], ["C", 0.3331, 0.0004, 0.0137], ["C", 0.1678, 0.1648, 0.0134], ["C", 0.3309, 0.5002, 0.0148], ["C", 0.5044, 0.8399, 0.0139], ["C", 0.4979, 0.3359, 0.0147], ["C", 0.6649, 0.6719, 0.0138], ["C", 0.8371, 0.0065, 0.015], ["C", 0.6676, 0.1708, 0.0148], ["C", 0.8375, 0.5013, 0.0132], ["C", 0.9976, 0.8316, 0.0138], ["C", 0.0015, 0.3359, 0.0158], ["Si", 0.1673, 0.6671, 0.058], ["Si", 0.3332, 1.0, 0.0575], ["Si", 0.167, 0.1658, 0.0575], ["Si", 0.3327, 0.4995, 0.0582], ["Si", 0.501, 0.8348, 0.0578], ["Si", 0.4988, 0.3333, 0.058], ["Si", 0.6664, 0.6682, 0.0577], ["Si", 0.8341, 0.0011, 0.058], ["Si", 0.6669, 0.1674, 0.0581], ["Si", 0.8346, 0.5, 0.0576], ["Si", 0.9992, 0.8328, 0.0575], ["Si", 0.9999, 0.3336, 0.0585], ["C", 0.1667, 0.5, 0.0724], ["C", 0.3333, 0.8333, 0.0724], ["C", 0.1667, 1.0, 0.0724], ["C", 0.3333, 0.3333, 0.0724], ["C", 0.5, 0.6667, 0.0724], ["C", 0.5, 0.1667, 0.0724], ["C", 0.6667, 0.5, 0.0724], ["C", 0.8333, 0.8333, 0.0724], ["C", 0.6667, 1.0, 0.0724], ["C", 0.8333, 0.3333, 0.0724], ["C", 0.0, 0.6667, 0.0724], ["C", 0.0, 0.1667, 0.0724], ["Si", 0.1667, 0.5, 0.1161], ["Si", 0.3333, 0.8333, 0.1161], ["Si", 0.1667, 1.0, 0.1161], ["Si", 0.3333, 0.3333, 0.1161], ["Si", 0.5, 0.6667, 0.1161], ["Si", 0.5, 0.1667, 0.1161], ["Si", 0.6667, 0.5, 0.1161], ["Si", 0.8333, 0.8333, 0.1161], ["Si", 0.6667, 1.0, 0.1161], ["Si", 0.8333, 0.3333, 0.1161], ["Si", 0.0, 0.6667, 0.1161], ["Si", 0.0, 0.1667, 0.1161], ["C", 0.1667, 0.6667, 0.1306], ["C", 0.3333, 0.0, 0.1306], ["C", 0.1667, 0.1667, 0.1306], ["C", 0.3333, 0.5, 0.1306], ["C", 0.5, 0.8333, 0.1306], ["C", 0.5, 0.3333, 0.1306], ["C", 0.6667, 0.6667, 0.1306], ["C", 0.8333, 0.0, 0.1306], ["C", 0.6667, 0.1667, 0.1306], ["C", 0.8333, 0.5, 0.1306], ["C", 0.0, 0.8333, 0.1306], ["C", 0.0, 0.3333, 0.1306], ["Si", 0.1667, 0.6667, 0.1741], ["Si", 0.3333, 0.0, 0.1741], ["Si", 0.1667, 0.1667, 0.1741], ["Si", 0.3333, 0.5, 0.1741], ["Si", 0.5, 0.8333, 0.1741], ["Si", 0.5, 0.3333, 0.1741], ["Si", 0.6667, 0.6667, 0.1741], ["Si", 0.8333, 0.0, 0.1741], ["Si", 0.6667, 0.1667, 0.1741], ["Si", 0.8333, 0.5, 0.1741], ["Si", 0.0, 0.8333, 0.1741], ["Si", 0.0, 0.3333, 0.1741], ["C", 1.0, 0.5, 0.1885], ["C", 0.1667, 0.8333, 0.1885], ["C", 0.0, 0.0, 0.1885], ["C", 0.1667, 0.3333, 0.1885], ["C", 0.3333, 0.6667, 0.1885], ["C", 0.3333, 0.1667, 0.1885], ["C", 0.5, 0.5, 0.1885], ["C", 0.6667, 0.8333, 0.1885], ["C", 0.5, 1.0, 0.1885], ["C", 0.6667, 0.3333, 0.1885], ["C", 0.8333, 0.6667, 0.1885], ["C", 0.8333, 0.1667, 0.1885], ["Si", 1.0, 0.5, 0.2321], ["Si", 0.1667, 0.8333, 0.2321], ["Si", 0.0, 0.0, 0.2321], ["Si", 0.1667, 0.3333, 0.2321], ["Si", 0.3333, 0.6667, 0.2321], ["Si", 0.3333, 0.1667, 0.2321], ["Si", 0.5, 0.5, 0.2321], ["Si", 0.6667, 0.8333, 0.2321], ["Si", 0.5, 1.0, 0.2321], ["Si", 0.6667, 0.3333, 0.2321], ["Si", 0.8333, 0.6667, 0.2321], ["Si", 0.8333, 0.1667, 0.2321], ["C", 0.1667, 0.6667, 0.2467], ["C", 0.3333, 0.0, 0.2467], ["C", 0.1667, 0.1667, 0.2467], ["C", 0.3333, 0.5, 0.2467], ["C", 0.5, 0.8333, 0.2467], ["C", 0.5, 0.3333, 0.2467], ["C", 0.6667, 0.6667, 0.2467], ["C", 0.8333, 0.0, 0.2467], ["C", 0.6667, 0.1667, 0.2467], ["C", 0.8333, 0.5, 0.2467], ["C", 0.0, 0.8333, 0.2467], ["C", 0.0, 0.3333, 0.2467], ["H", 0.1667, 0.6667, 0.2713], ["H", 0.3333, 0.0, 0.2713], ["H", 0.1667, 0.1667, 0.2713], ["H", 0.3333, 0.5, 0.2713], ["H", 0.5, 0.8333, 0.2713], ["H", 0.5, 0.3333, 0.2713], ["H", 0.6667, 0.6667, 0.2713], ["H", 0.8333, 0.0, 0.2713], ["H", 0.6667, 0.1667, 0.2713], ["H", 0.8333, 0.5, 0.2713], ["H", 0.0, 0.8333, 0.2713], ["H", 0.0, 0.3333, 0.2713], ["O", 0.1235, 0.6051, 0.8895], ["O", 0.0141, 0.594, 0.7663], ["Be", 0.3672, 0.3037, 0.7894], ["O", 0.1617, 0.0317, 0.7182], ["Be", 0.1426, 0.1339, 0.8266], ["O", 0.2345, 0.2404, 0.9132], ["Be", 0.3098, 0.9201, 0.842], ["Be", 0.0145, 0.4464, 0.7666], ["O", 0.6649, 0.1967, 0.8166], ["O", 0.8857, 0.8574, 0.8541], ["O", 0.545, 0.9033, 0.8089], ["Be", 0.6142, 0.9721, 0.9446], ["O", 0.6743, 0.7394, 0.8063], ["O", 0.9835, 0.4738, 0.6678], ["O", 0.8462, 0.192, 0.9628], ["O", 0.5173, 0.8628, 0.7188], ["O", 0.6703, 0.5108, 0.9155], ["Be", 0.8217, 0.629, 0.93], ["Be", 0.2275, 0.7523, 0.6884], ["Be", 0.9743, 0.5701, 0.9012], ["Be", 0.4962, 0.8203, 0.841], ["O", 0.1198, 0.9967, 0.8117], ["Be", 0.0157, 0.3462, 0.681], ["O", 0.2335, 0.2836, 0.8094], ["O", 0.8515, 0.176, 0.8727], ["Be", 0.4079, 0.9273, 0.7275], ["O", 0.9906, 0.3115, 0.716], ["O", 0.84, 0.4557, 0.7184], ["Be", 0.2059, 0.5692, 0.947], ["Be", 0.5175, 0.1815, 0.9466], ["Be", 0.5996, 0.1542, 0.6928], ["O", 0.5339, 0.0057, 0.6688], ["Be", 0.5434, 0.054, 0.8119], ["O", 0.0267, 0.3335, 0.9151], ["Be", 0.0941, 0.2795, 0.7899], ["O", 0.3284, 0.1657, 0.7683], ["O", 0.3697, 0.3646, 0.8593], ["O", 0.3513, 0.6688, 0.9634], ["O", 0.7149, 0.1482, 0.7172], ["O", 0.9, 0.0299, 0.7162], ["O", 0.7971, 0.4514, 0.8102], ["Be", 0.2645, 0.6605, 0.8176], ["Be", 0.7709, 0.0389, 0.893], ["Be", 0.0935, 0.8298, 0.9324], ["Be", 0.0146, 0.0096, 0.7014], ["O", 0.7183, 0.9567, 0.762], ["O", 0.1391, 0.3183, 0.9639], ["Be", 0.1818, 0.3352, 0.9288], ["Be", 0.5819, 0.8149, 0.8959], ["O", 0.1579, 0.437, 0.7668], ["Be", 0.2567, 0.0176, 0.7895], ["O", 0.0575, 0.1647, 0.762], ["O", 0.9962, 0.2762, 0.8181], ["Be", 0.2216, 0.9504, 0.8825], ["Be", 0.4317, 0.5929, 0.9387], ["O", 0.3375, 0.7185, 0.6701], ["O", 0.4919, 0.5021, 0.9619], ["O", 0.6368, 0.3374, 0.9634], ["Be", 0.3138, 0.1101, 0.7005], ["Be", 0.1665, 0.7349, 0.7627], ["O", 0.843, 0.4141, 0.8973], ["Be", 0.6129, 0.5981, 0.8958], ["Be", 0.0057, 0.8392, 0.8372], ["O", 0.621, 0.9655, 0.9097], ["Be", 0.5129, 0.5998, 0.7943], ["O", 0.4865, 0.0039, 0.7592], ["O", 0.155, 0.8783, 0.7671], ["O", 0.369, 0.9866, 0.8088], ["Be", 0.2925, 0.4207, 0.8358], ["Be", 0.9734, 0.7709, 0.6831], ["O", 0.3184, 0.1984, 0.6715], ["O", 0.5504, 0.2191, 0.912], ["O", 0.6143, 0.2994, 0.7643], ["O", 0.0846, 0.1325, 0.8604], ["O", 0.2483, 0.3038, 0.7226], ["Be", 0.1585, 0.6901, 0.8587], ["O", 0.0452, 0.4969, 0.962], ["Be", 0.9479, 0.5873, 0.8047], ["Be", 0.2422, 0.1199, 0.9312], ["Be", 0.4818, 0.1622, 0.7523], ["O", 0.8762, 0.1851, 0.668], ["Be", 0.1993, 0.1646, 0.7446], ["Be", 0.2822, 0.3268, 0.6883], ["Be", 0.8102, 0.7398, 0.7374], ["Be", 0.4974, 0.1785, 0.8794], ["Be", 0.6345, 0.0124, 0.7413], ["Be", 0.0246, 0.8746, 0.7858], ["O", 0.8678, 0.9789, 0.9068], ["O", 0.9906, 0.9422, 0.669], ["Be", 0.6102, 0.6645, 0.6874], ["O", 0.3703, 0.0413, 0.8675], ["Be", 0.8933, 0.3019, 0.8955], ["O", 0.6145, 0.8269, 0.861], ["O", 0.6025, 0.3302, 0.8614], ["Be", 0.8285, 0.4646, 0.6838], ["Be", 0.7416, 0.305, 0.7867], ["O", 0.8954, 0.8668, 0.7657], ["Be", 0.8012, 0.7217, 0.7887], ["O", 0.983, 0.9844, 0.9619], ["O", 0.4462, 0.1056, 0.7133], ["O", 0.3483, 0.1583, 0.9603], ["O", 0.6349, 0.5943, 0.8611], ["O", 0.1341, 0.8003, 0.6691], ["O", 0.679, 0.3162, 0.6702], ["O", 0.5231, 0.0313, 0.9617], ["O", 0.6255, 0.8035, 0.6681], ["Be", 0.853, 0.9584, 0.9425], ["Be", 0.9519, 0.9805, 0.8774], ["O", 0.7857, 0.6316, 0.9633], ["Be", 0.837, 0.313, 0.7312], ["O", 0.1539, 0.8149, 0.9625], ["O", 0.3493, 0.5672, 0.8147], ["Be", 0.994, 0.2213, 0.8528], ["Be", 0.9903, 0.3239, 0.9509], ["O", 0.5498, 0.6778, 0.9134], ["Be", 0.1576, 0.4784, 0.8936], ["O", 0.8664, 0.3137, 0.7664], ["Be", 0.065, 0.4263, 0.8333], ["Be", 0.8888, 0.5808, 0.7416], ["Be", 0.7095, 0.7542, 0.8466], ["O", 0.1755, 0.972, 0.9136], ["O", 0.6914, 0.8897, 0.9614], ["O", 0.8389, 0.6344, 0.668], ["Be", 0.3132, 0.5858, 0.775], ["O", 0.1512, 0.4041, 0.8605], ["Be", 0.8908, 0.01, 0.7531], ["O", 0.764, 0.5997, 0.7611], ["Be", 0.1126, 0.3115, 0.7378], ["O", 0.2394, 0.8061, 0.7224], ["O", 0.3323, 0.7762, 0.8459], ["O", 0.0887, 0.5795, 0.8266], ["O", 0.272, 0.5086, 0.9215], ["O", 0.5087, 0.4477, 0.7922], ["Be", 0.6785, 0.3727, 0.8991], ["Be", 0.2344, 0.2582, 0.8784], ["O", 0.6703, 0.7153, 0.7195], ["O", 0.9658, 0.6974, 0.9156], ["O", 0.1664, 0.3484, 0.6685], ["Be", 0.4106, 0.8857, 0.7861], ["Be", 0.5152, 0.8529, 0.6827], ["Be", 0.124, 0.8725, 0.731], ["Be", 0.6553, 0.8688, 0.7917], ["Be", 0.6993, 0.3346, 0.8334], ["Be", 0.5689, 0.7586, 0.7374], ["O", 0.9604, 0.7552, 0.7196], ["O", 0.9397, 0.7332, 0.8081], ["O", 0.1364, 0.8316, 0.8562], ["O", 0.4731, 0.6564, 0.7635], ["Be", 0.6366, 0.4484, 0.7734], ["O", 0.4991, 0.5141, 0.6715], ["Be", 0.6226, 0.4761, 0.9511], ["Be", 0.8585, 0.142, 0.7042], ["Be", 0.5346, 0.4323, 0.8554], ["O", 0.2849, 0.7246, 0.7823]]}, "definitions": "The barrier for holes is the channel's valence edge less the insulator's, and that for electrons is the insulator's conduction edge less the channel's. By our own rule, the glass's valence edge passes over one filled level for every 20 anions, which in oxides usually puts it 0.2 to 0.7 eV under the highest, and with nitrogen can put it further. Its conduction edge passes over up to as many empty levels that are spread over fewer than ten atoms.", "run_times": ["r²SCAN and HSE06 on the channel's crystal (8 atoms): 8 s on 16 vCPUs (Intel Xeon).", "melt, quench and vibrations of the glass with PET-MAD, 6 runs (152 atoms): 3,662 to 5,825 s each on 4 vCPUs (AMD EPYC).", "r²SCAN relaxation of the glass in the DFT code, 6 runs (152 atoms): 61 to 230 s each on 16 vCPUs (AMD EPYC, Intel Xeon).", "levels of the glass in the DFT code, once with HSE06 and twice with dielectric-dependent PBE0, 6 runs (152 atoms): 126 to 235 s each on 16 vCPUs (AMD EPYC, Intel Xeon).", "melt and quench of the insulator on the channel with PET-MAD, 10 runs (322 atoms): 1,888 to 2,488 s each on 16 vCPUs (AMD EPYC).", "r²SCAN relaxation of the stack in the DFT code, 10 runs (418 atoms): 136 to 324 s each on 16 vCPUs (AMD EPYC)."]}